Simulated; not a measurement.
{"formula": "Tl3CeMn2Se6", "space_group": "C2/m", "property": "band gap", "method": {"name": "HSE06, without phonons or spin–orbit coupling", "program": "dft", "known_error": "In our tests HSE06 left no gap in two magnets that are measured to have one of about 1 eV or more."}, "notes": ["The calculation keeps the crystal's symmetry, so it could miss a gap that needs orbitals or charges to order, or atoms to pair.", "The remaining notes are on the crystal's structure and ground state.", "r²SCAN leaves the 4f electron of trivalent Ce at the Fermi level, which can make an insulator a metal. A partly filled 4f shell has several states in r²SCAN, and a calculation can end in one that is up to 0.1 eV per atom above the lowest.", "Without a U, r²SCAN+rVV10 can turn an insulating sulfide or selenide with moments into a metal, as r²SCAN did GaV₄S₈ in our tests, though most such metals had no gap in HSE06 either.", "r²SCAN+rVV10 can give a metal moments that are too large, or that the real one lacks, and can choose the wrong order."], "structure": {"cell": {"a": 6.897, "b": 11.774, "c": 7.947, "beta": 106.84}, "sites": [["Tl", "2a", 0, 0, 0], ["Tl", "4g", 0, 0.3414, 0], ["Ce", "2d", 0, 0.5, 0.5], ["Mn", "4h", 0, 0.1681, 0.5], ["Se", "4i", 0.2071, 0, 0.6916], ["Se", "8j", 0.2409, 0.3219, 0.7011]], "relaxed_in": "r²SCAN+rVV10", "starting_structure": "a calculated one from the Alexandria database"}, "values": {"band_gap_eV": 0.0}, "ground_state": {"method": "r²SCAN+rVV10", "program": "dft", "energy_above_hull_meV_per_atom": 29, "band_gap_eV": 0.0, "band_gap_with_spin_orbit_eV": 0.0, "magnetic_order": "ferromagnetic"}, "notes_on_the_results": {"notes": ["It isn't counted as a half-metal in HSE06: the minority spin has a gap of 1.05 eV, but the Fermi level lies at or beyond its lower edge."]}, "run_times": {"this_property": ["HSE06 single point with band energies (12 atoms, 48 k-points, bands at 12 k-points, spin-polarised): 8.7 min on 16 vCPUs (AMD EPYC).", "PBEsol+U single point, 2 runs (12 atoms, 12 k-points, spin-polarised): 6 s to 1.9 min each on 4 vCPUs (AMD EPYC).", "PBEsol+U search for the lowest filling of the orbitals (12 atoms, 12 k-points, spin-polarised, light settings): 1.7 min on 4 vCPUs (AMD EPYC).", "HSE06 single point with band energies, with its SCF unconverged, 2 runs (12 atoms, 48 k-points, bands at 12 k-points, spin-polarised): 3.8 to 7.0 min each on 16 vCPUs.", "Together these used 5.4 vCPU-hours."]}}